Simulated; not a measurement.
{"material": "amorphous SiO₂/largely crystalline HfO₂ with an oxide layer of 75% Sr and 25% In", "family": "dipole layers between amorphous silica and largely crystalline hafnia", "design": {"dopant": "Sr", "codopant": "In", "share": 25}, "added_cations_1e14_per_cm2": {"In": 1.81, "Sr": 5.44}, "method": "Learned potentials made this structure. NEP89 quenched the two films, and PET-MAD relaxed them, and then, with every mass set to 25 u, melted the middle of the stack at 5000 K, held it at 3200 K for 4.5 ps, cooled it to 1400 K in 9 ps and then to 100 K, and relaxed it. r²SCAN at 500 eV (PAW, Γ point, dipole correction) then relaxed it for up to 12 steps, towards 0.12 eV/Å. Atoms tagged 0 stayed where the potentials put them, and those tagged 2 moved as one body. The undoped stacks' and crystalline oxides' values were calculated beforehand in the DFT code, with the same PAW files. A threshold shift is the vacuum step of a blank, which is the same stack with a layer of HfO₂, less this stack's.", "check_against_measurements": "This method missed its check: for six elements, differences between mean shifts were 0.32 V off, where 0.25 was allowed and predicting no change gives 0.44. That supports a large change's direction, and not its size. The other quantities are unchecked. No measured shift was compared for In. Measured with Sr alone, in other stacks: the most negative of five caps of unknown dose (Kirsch et al., Applied Physics Letters, 2008), whose shifts were 0.25 to 0.6 V in size (Sivasubramani et al., VLSI Symposium 2007).", "limits": "There is no silicon channel, gate metal or fixed charge, and the layer was put at the interface by hand. The potentials have no explicit long-range electrostatics. PET-MAD's energies favour large dipoles more than r²SCAN's do, so it probably exaggerates differences between layers. The slab's free faces can set its gap. The melt's height is fixed by an assumed volume for each oxide, which the added thickness mostly repeats.", "note": "This is one small glass. Its step scatters from glass to glass by 0.6 to 1.2 V, depending on the layer, so only the mean of many is a prediction. A state's shares are as the DFT code divides it among the atoms, and another division would give other shares.", "zero_of_the_shifts": "The blank only adds HfO₂ to HfO₂, which should shift nothing, yet its vacuum step lies 0.26 ± 0.05 V from that of the stack with no layer, for an unknown cause. So the zero of these shifts is unsure by about that much, and those from the blank were mostly more negative than the measured ones.", "threshold_shift_of_all_cells_V": {"mean": -1.067, "standard_error": 0.08, "cells": 127, "mean_from_the_stack_with_no_layer": -0.805}, "r2SCAN": {"vacuum_step_hafnia_less_silica_eV": -0.881, "slab_gap_eV": 4.213, "highest_filled_state_shares": {"O": 0.94, "Si": 0.0, "Hf": 0.03, "Sr": 0.0, "In": 0.02}, "lowest_empty_state_shares": {"O": 0.43, "Si": 0.01, "Hf": 0.51, "Sr": 0.01, "In": 0.04}, "threshold_shift_V": 0.114, "largest_force_left_eV_per_angstrom": 0.118, "dopants": {"In": {"effective_coordination_number": 4.81, "oxygen_bond_angstrom": 2.093, "share_of_its_oxygens_on_Si": 0.3, "share_of_its_oxygens_on_Hf": 0.7}, "Sr": {"effective_coordination_number": 5.06, "oxygen_bond_angstrom": 2.502, "share_of_its_oxygens_on_Si": 0.83, "share_of_its_oxygens_on_Hf": 0.25}}, "Si_O_Si_bridges": 41, "oxygens_on_one_Si": 14, "O_O_bonds": 0}, "structure_from_the_learned_potentials": {"cell_angstrom": [10.5, 10.5, 29.0], "elements": "O Si Si O O Si Si O O Si O O O O O O Si Si O O O O O Si O O O O O Si O O Si Si Si O O O O O Si O Si O O Si O Si O O O O O O Si Si Si O Si O Si O O O O O Si Si Si O O O O O Hf O O O O O Hf O Hf O Hf O O O O Hf O O O O O Hf O Hf Hf O Hf O O Hf Hf O O O O Hf O O Hf O O Hf Hf O Hf Hf O Hf Hf O O O Hf O O O O Hf O Hf O O Hf Hf O O O O O O Sr In Sr O O Sr O O In O Sr O O O Sr Sr O", "tags": "10001001011011011111001100001111101001110010110010011001110010110010011122221221212122121122222112222121121211221221121211111121211221122211111111111111111111111", "positions_angstrom": [[1.385, 2.326, 13.582], [0.858, 0.258, 6.546], [0.683, 7.931, 6.198], [0.767, 7.976, 7.828], [7.948, 1.059, 15.228], [5.648, 7.048, 6.452], [1.409, 3.101, 6.611], [5.72, 8.219, 13.672], [6.904, 7.275, 5.4], [4.051, 0.477, 10.92], [0.076, 9.406, 12.403], [8.52, 2.298, 8.073], [5.38, 3.123, 18.356], [5.555, 0.39, 11.561], [2.857, 6.079, 7.917], [3.061, 0.805, 12.146], [3.061, 8.23, 10.855], [7.155, 2.114, 16.133], [9.083, 7.734, 11.103], [1.674, 8.484, 10.102], [10.346, 3.455, 6.352], [1.143, 9.414, 5.664], [1.643, 2.654, 10.91], [9.507, 9.262, 11.161], [4.306, 6.373, 5.796], [8.108, 4.556, 6.852], [7.948, 8.412, 7.485], [8.141, 2.042, 5.6], [8.202, 10.222, 11.494], [7.804, 2.653, 9.452], [8.905, 5.234, 11.584], [3.387, 4.21, 9.587], [6.324, 6.8, 13.269], [8.178, 8.204, 5.864], [6.843, 0.064, 10.641], [1.36, 10.481, 8.068], [1.685, 6.778, 5.67], [3.688, 1.589, 9.735], [6.58, 9.395, 9.528], [3.934, 9.473, 10.326], [8.206, 0.493, 6.154], [6.148, 6.028, 7.6], [8.383, 3.708, 11.988], [6.993, 0.261, 7.248], [9.301, 3.483, 13.306], [1.249, 8.525, 13.254], [1.627, 2.932, 8.198], [8.802, 3.104, 6.677], [10.058, 9.706, 9.709], [5.395, 8.51, 7.182], [6.852, 3.969, 9.103], [8.87, 2.873, 10.647], [5.17, 5.681, 13.523], [9.749, 0.4, 6.668], [2.838, 5.842, 6.324], [2.546, 2.793, 9.558], [8.162, 6.463, 10.845], [6.712, 6.664, 11.576], [6.639, 9.308, 7.917], [1.596, 1.596, 5.978], [2.403, 2.296, 12.386], [2.412, 4.269, 6.038], [2.704, 8.393, 12.425], [6.884, 1.42, 9.795], [9.667, 7.594, 5.674], [8.064, 9.692, 5.159], [2.607, 5.7, 9.475], [0.899, 9.18, 8.919], [7.376, 5.182, 8.169], [8.128, 6.141, 9.245], [1.534, 9.489, 14.54], [1.211, 5.602, 10.156], [4.525, 6.542, 22.03], [4.195, 8.292, 23.841], [3.046, 10.042, 23.415], [7.003, 4.792, 23.794], [8.304, 4.588, 19.378], [9.448, 8.295, 23.838], [7.046, 10.046, 21.835], [0.29, 3.121, 18.28], [0.382, 1.292, 22.308], [8.924, 10.01, 18.193], [5.639, 4.792, 22.316], [7.722, 6.532, 14.053], [3.049, 3.042, 23.412], [1.751, 4.798, 23.791], [3.017, 1.601, 19.457], [7.052, 6.536, 21.833], [2.939, 4.535, 19.322], [7.417, 10.033, 19.736], [4.522, 3.042, 22.022], [4.521, 10.045, 22.03], [9.773, 6.546, 22.025], [1.75, 1.292, 23.781], [9.447, 4.798, 23.841], [2.018, 10.206, 19.756], [3.798, 9.809, 19.079], [8.302, 6.543, 23.418], [5.637, 1.295, 22.32], [9.445, 1.288, 23.836], [8.3, 3.044, 23.423], [5.967, 8.278, 20.161], [1.797, 3.046, 21.828], [1.668, 3.043, 19.724], [4.617, 5.061, 18.273], [7.052, 3.043, 21.837], [6.187, 10.005, 18.085], [9.773, 3.046, 22.033], [0.547, 1.175, 20.053], [9.652, 1.376, 18.181], [9.766, 10.043, 22.02], [7.006, 8.292, 23.787], [9.857, 5.034, 18.072], [1.797, 10.04, 21.828], [1.801, 6.542, 21.828], [7.007, 3.023, 19.657], [7.339, 6.562, 19.673], [4.191, 1.297, 23.841], [4.895, 8.328, 18.267], [3.049, 6.542, 23.416], [3.608, 6.92, 18.928], [4.7, 1.127, 18.214], [1.905, 6.378, 19.734], [6.862, 3.562, 15.467], [0.556, 4.846, 20.222], [0.173, 1.015, 16.375], [0.388, 4.797, 22.314], [9.714, 4.702, 16.206], [1.754, 8.294, 23.785], [8.368, 1.422, 19.854], [1.005, 8.304, 20.194], [8.3, 10.042, 23.417], [7.003, 1.297, 23.796], [1.804, 10.471, 16.296], [6.039, 6.572, 18.084], [4.193, 4.788, 23.835], [0.386, 8.296, 22.31], [5.635, 8.294, 22.316], [8.694, 6.734, 18.103], [5.836, 1.227, 20.125], [5.9, 4.866, 20.197], [8.478, 8.296, 20.112], [6.856, 3.509, 12.245], [1.214, 9.607, 17.982], [4.516, 3.442, 14.858], [10.008, 8.279, 18.578], [3.611, 7.073, 14.856], [4.0, 5.143, 16.455], [0.975, 7.016, 13.649], [6.36, 9.676, 15.421], [3.597, 6.753, 10.382], [3.497, 3.45, 12.595], [8.344, 4.776, 14.783], [5.675, 1.458, 16.342], [9.93, 1.116, 13.962], [4.271, 8.717, 16.44], [0.786, 6.519, 18.115], [3.195, 1.185, 16.802], [0.809, 4.948, 12.412], [5.11, 4.669, 11.288], [7.96, 2.374, 17.571]]}, "structure_after_r2SCAN": {"cell_angstrom": [10.5, 10.5, 29.0], "elements": "O Si Si O O Si Si O O Si O O O O O O Si Si O O O O O Si O O O O O Si O O Si Si Si O O O O O Si O Si O O Si O Si O O O O O O Si Si Si O Si O Si O O O O O Si Si Si O O O O O Hf O O O O O Hf O Hf O Hf O O O O Hf O O O O O Hf O Hf Hf O Hf O O Hf Hf O O O O Hf O O Hf O O Hf Hf O Hf Hf O Hf Hf O O O Hf O O O O Hf O Hf O O Hf Hf O O O O O O Sr In Sr O O Sr O O In O Sr O O O Sr Sr O", "tags": "10001001011011011111001100001111101001110010110010011001110010110010011122221221212122121122222112222121121211221221121211111121211221122211111111111111111111111", "positions_angstrom": [[1.448, 2.49, 13.517], [0.858, 0.258, 6.546], [0.683, 7.931, 6.198], [0.767, 7.976, 7.828], [8.008, 1.054, 15.111], [5.648, 7.048, 6.452], [1.409, 3.101, 6.611], [5.652, 8.233, 13.642], [6.904, 7.275, 5.4], [4.033, 0.461, 10.889], [0.09, 9.403, 12.361], [8.52, 2.298, 8.073], [5.393, 3.124, 18.219], [5.532, 0.384, 11.546], [2.857, 6.079, 7.917], [2.989, 0.752, 12.086], [3.083, 8.215, 10.814], [7.199, 2.116, 16.003], [9.09, 7.723, 11.096], [1.687, 8.483, 10.089], [10.346, 3.455, 6.352], [1.143, 9.414, 5.664], [1.671, 2.677, 10.881], [9.497, 9.257, 11.148], [4.306, 6.373, 5.796], [8.108, 4.556, 6.852], [7.948, 8.412, 7.485], [8.141, 2.042, 5.6], [8.185, 10.2, 11.489], [7.813, 2.656, 9.453], [8.866, 5.222, 11.586], [3.417, 4.203, 9.548], [6.284, 6.826, 13.224], [8.178, 8.204, 5.864], [6.834, 0.064, 10.64], [1.36, 10.481, 8.068], [1.685, 6.778, 5.67], [3.69, 1.572, 9.697], [6.58, 9.398, 9.523], [3.949, 9.46, 10.28], [8.206, 0.493, 6.154], [6.148, 6.028, 7.6], [8.395, 3.666, 11.959], [6.993, 0.261, 7.248], [9.311, 3.451, 13.271], [1.265, 8.518, 13.189], [1.627, 2.932, 8.198], [8.802, 3.104, 6.677], [10.051, 9.701, 9.696], [5.395, 8.51, 7.182], [6.852, 3.969, 9.103], [8.918, 2.873, 10.61], [5.152, 5.687, 13.45], [9.749, 0.4, 6.668], [2.838, 5.842, 6.324], [2.57, 2.794, 9.532], [8.153, 6.464, 10.839], [6.695, 6.7, 11.539], [6.639, 9.308, 7.917], [1.596, 1.596, 5.978], [2.457, 2.299, 12.327], [2.412, 4.269, 6.038], [2.727, 8.36, 12.382], [6.897, 1.422, 9.802], [9.667, 7.594, 5.674], [8.064, 9.692, 5.159], [2.629, 5.685, 9.47], [0.899, 9.18, 8.919], [7.376, 5.182, 8.169], [8.133, 6.138, 9.239], [1.574, 9.506, 14.439], [1.243, 5.587, 10.168], [4.507, 6.534, 21.887], [4.177, 8.284, 23.698], [3.028, 10.034, 23.272], [6.986, 4.784, 23.651], [8.287, 4.59, 19.245], [9.43, 8.287, 23.695], [7.028, 10.038, 21.692], [0.287, 3.12, 18.123], [0.365, 1.284, 22.165], [8.905, 9.994, 18.046], [5.621, 4.784, 22.173], [7.682, 6.582, 14.013], [3.031, 3.034, 23.269], [1.734, 4.79, 23.648], [2.99, 1.611, 19.274], [7.034, 6.528, 21.69], [2.912, 4.535, 19.184], [7.401, 10.036, 19.584], [4.504, 3.034, 21.879], [4.503, 10.037, 21.887], [9.756, 6.538, 21.882], [1.732, 1.284, 23.638], [9.429, 4.79, 23.698], [2.005, 10.201, 19.644], [3.816, 9.841, 19.028], [8.284, 6.535, 23.275], [5.619, 1.287, 22.176], [9.427, 1.28, 23.693], [8.283, 3.036, 23.28], [5.916, 8.277, 20.007], [1.779, 3.038, 21.685], [1.646, 3.042, 19.577], [4.604, 5.064, 18.175], [7.035, 3.035, 21.694], [6.155, 9.961, 17.91], [9.755, 3.038, 21.89], [0.534, 1.165, 19.894], [9.71, 1.343, 17.998], [9.749, 10.035, 21.877], [6.988, 8.284, 23.644], [9.848, 5.022, 17.94], [1.779, 10.032, 21.685], [1.783, 6.534, 21.685], [7.033, 3.008, 19.516], [7.305, 6.566, 19.519], [4.174, 1.289, 23.698], [4.826, 8.343, 18.169], [3.031, 6.534, 23.273], [3.594, 6.917, 18.847], [4.702, 1.147, 18.093], [1.868, 6.372, 19.6], [6.861, 3.556, 15.347], [0.526, 4.839, 20.071], [0.339, 0.855, 16.355], [0.37, 4.789, 22.171], [9.723, 4.709, 16.067], [1.736, 8.286, 23.642], [8.358, 1.404, 19.701], [0.948, 8.286, 20.08], [8.282, 10.034, 23.274], [6.985, 1.289, 23.653], [2.067, 10.26, 16.249], [5.998, 6.62, 17.914], [4.176, 4.78, 23.692], [0.369, 8.288, 22.167], [5.617, 8.286, 22.173], [8.67, 6.721, 17.969], [5.832, 1.215, 19.97], [5.883, 4.883, 20.042], [8.44, 8.294, 19.964], [6.869, 3.438, 12.173], [1.281, 9.494, 17.912], [4.488, 3.364, 14.836], [9.994, 8.271, 18.434], [3.555, 7.023, 14.78], [3.973, 5.137, 16.36], [0.976, 7.017, 13.605], [6.417, 9.695, 15.342], [3.626, 6.743, 10.347], [3.678, 3.308, 12.495], [8.318, 4.803, 14.68], [5.732, 1.437, 16.22], [10.113, 1.115, 14.036], [3.908, 8.846, 16.398], [0.773, 6.504, 17.967], [3.245, 1.222, 16.63], [0.768, 4.909, 12.404], [5.152, 4.651, 11.244], [8.015, 2.379, 17.421]]}, "run_times": ["melt and quench of 2 cells with the learned potential PET-MAD, 64 runs (161 atoms): 3,834 to 8,552 s each on 4 vCPUs (AMD EPYC).", "r²SCAN relaxation, 128 runs (161 atoms): 103 to 1,333 s each on 16 vCPUs (AMD EPYC, Intel Xeon).", "HSE06 single point, 4 runs (161 atoms): 414 to 574 s each on 16 vCPUs (AMD EPYC)."]}